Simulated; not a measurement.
{"formula": "BaSr4Ca2", "space_group": "C2/m", "property": "relaxed structure and formation energy", "method": {"name": "r²SCAN", "program": "dft", "known_error": "On alloys and other crystals with few anions or none in our tests, it missed measured formation enthalpies by 0.05 eV per atom and volumes by 1.5% on average. Its competing phases and elements may have used any of our builds. Put on one zero, their energies agreed within 0.13 meV per atom in nine of ten, but about one magnetic run in fifty ended in another state."}, "notes": ["A learned potential took the relaxation's first steps, and DFT finished it. No distortion of lower symmetry was looked for, except any that an order of spins or orbitals brings, so the crystal may be unstable against one.", "A label such as Sr1 counts that element's sites, in the structure's order."], "caution": "Some of these results are doubtful; see the notes after them.", "values": {"formation_energy_eV_per_atom": null, "cohesive_energy_eV_per_atom": 1.92, "band_gap_eV": 0.0, "states_at_fermi_level_per_eV_per_atom": 0.48, "unenhanced_sommerfeld_coefficient_mJ_per_K2_per_mol_of_atoms": 1.12, "density_g_per_cm3": 2.47, "volume_Å3_per_atom": 54.48, "magnetic_order": "antiferromagnetic", "kind_of_order_is_decided_in_this_method": false, "net_moment_μB_per_formula_unit": 0.0, "dimensions_of_bonding": 3, "is_polar": false, "nearest_neighbours_Å": {"Sr–Sr": 4.08, "Ca–Ca": 4.13, "Sr–Ca": 4.15, "Ba–Ba": 4.27}, "neighbours": {"Ba": "2 Ba at 4.27 Å, 8 Sr (4 at 4.29 and 4 at 4.32 Å) and 2 Ca at 4.31 Å [cuboctahedron]", "Sr1": "3 Ca (1 at 4.15 and 2 at 4.17 Å), 7 Sr at 4.24 to 4.45 Å and 2 Ba at 4.29 Å [cuboctahedron]", "Sr2": "6 Sr at 4.08 to 4.45 Å, 4 Ca (2 at 4.18 and 2 at 4.30 Å) and 2 Ba at 4.32 Å [cuboctahedron]", "Ca": "4 Ca (2 at 4.13 and 2 at 4.27 Å), 7 Sr at 4.15 to 4.30 Å and 1 Ba at 4.31 Å [cuboctahedron]"}, "energy_above_hull_meV_per_atom": null}, "structure": {"cell": {"a": 18.461, "b": 4.268, "c": 10.398, "beta": 111.39}, "sites": [["Ba", "2a", 0, 0, 0], ["Sr", "4i", 0.2836, 0, 0.8488], ["Sr", "4i", 0.4298, 0, 0.2966], ["Ca", "4i", 0.1471, 0, 0.4313]], "relaxed_in": "r²SCAN", "before_relaxation": {"source": "a calculated one from the Alexandria database", "space_group": "C2/m", "cell": {"a": 13.273, "b": 5.933, "c": 9.356, "beta": 98.01}, "sites": [["Ba", "2a", 0, 0, 0], ["Sr", "4i", 0.2882, 0, 0.8449], ["Sr", "4i", 0.4231, 0, 0.2963], ["Ca", "4i", 0.1416, 0, 0.4344]]}}, "notes_on_the_results": {"notes": ["The energy above the hull has no value, since the competing phases weren't searched for spins that no one atom holds, which could lower them too. Nor were the elements, so the formation energy, which such spins could change by much of its size, has no value either.", "The states at the Fermi level are averaged over about 0.1 eV. Its bands overlap so little that this average may be what gives it most of them, so they and the Sommerfeld coefficient are only rough.", "The crystal's relaxation moved far from the starting structure.", "The magnetic order is undecided, since the lowest states are too close to rank with confidence. The spin density's absolute value adds up to 3.78 μB per formula unit, and the moments within atomic spheres, without their signs, to 0.03. Before it's relaxed, this state lies 32 meV per atom below the one without spin. DFT often gives a metal weak moments that the real one lacks, so this one's may not be real.", "The lowest ferrimagnetic state lies level with this one, with the full k-points and before either is relaxed.", "Any gap is under 0.05 eV, as the valence and conduction bands touch or nearly do."]}, "run_times": {"relaxation_and_ground_state": ["The learned potential PET-MAD, first guess at the structure, which DFT may not use (7 atoms): 15 s on 4 vCPUs (AMD EPYC).", "r²SCAN single point, 3 runs (7 atoms): from 10 s (96 k-points, light settings) to 36 s (30 k-points, spin-polarised) on 4 vCPUs (AMD EPYC), summing to 81 s.", "r²SCAN relaxation, 4 runs (7 atoms): from 44 s (108 k-points, spin-polarised, 2 steps) to 1.8 min (108 k-points, spin-polarised, 12 steps) on 16 vCPUs (AMD EPYC), summing to 5.2 min.", "r²SCAN single point, 23 runs: from 15 s (7 atoms, 80 k-points, light settings) to 11 min (7 atoms, 240 k-points, spin-polarised) on 4 vCPUs (Intel Xeon), summing to 1.8 h.", "r²SCAN relaxation, 4 runs (7 atoms, spin-polarised): from 3.2 min (108 k-points, 2 steps) to 11 min (108 k-points, 8 steps) on 4 vCPUs (Intel Xeon), summing to 34 min.", "r²SCAN single point with band energies (7 atoms, 240 k-points, bands at 178 k-points, spin-polarised): 10 min on 4 vCPUs (Intel Xeon).", "Together these used 12 vCPU-hours."]}}